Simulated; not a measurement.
{"formula": "BaCu3Si2", "space_group": "C2/m", "property": "plasma frequency and Fermi velocity", "method": {"name": "r²SCAN", "program": "The DFT code and BoltzTraP2 26.3.1", "known_error": "In our tests on 28 metals, its plasma frequencies missed the measured ones by 13% in the median and were mostly too high, most of all in the magnets Fe and FeSn, at 1.7 and 2.6 times the measured."}, "notes": ["BoltzTraP2 interpolated the bands from 713 irreducible k-points. The sums over the Fermi surface are at 300 K, without spin–orbit coupling. The plasma frequency is Drude's, unscreened. All electrons are taken to have one mean free path λ, which isn't calculated. Correlations that make electrons heavier are left out."], "structure": {"cell": {"a": 16.91, "b": 4.009, "c": 6.75, "beta": 96.98}, "sites": [["Ba", "4i", 0.0898, 0, 0.2135], ["Cu", "4i", 0.1176, 0, 0.7172], ["Cu", "4i", 0.2942, 0, 0.0868], ["Cu", "4i", 0.3015, 0, 0.4428], ["Si", "4i", 0.2546, 0, 0.7493], ["Si", "4i", 0.4424, 0, 0.371]], "relaxed_in": "r²SCAN", "starting_structure": "a calculated one from the Alexandria database"}, "values": {"plasma_frequency_eV": 3.61, "rms_fermi_velocity_1e5_m_per_s": 5.31, "resistivity_times_mean_free_path_1e-16_ohm_m2": 21.3, "lowest_plasma_frequency_eV": 2.89, "highest_plasma_frequency_eV": 4.47, "resistivity_times_mean_free_path_along_best_axis_1e-16_ohm_m2": 15.0, "resistivity_times_mean_free_path_along_worst_axis_1e-16_ohm_m2": 31.0}, "ground_state": {"method": "r²SCAN", "program": "dft", "energy_above_hull_meV_per_atom": 66, "magnetic_order": "none"}, "notes_on_the_results": {"notes": ["The plasma frequency is 4.47 eV along b, 3.27 at 26° from [101] and 2.89 at 20° from [10−1], with a root mean square of 3.61. On their own k-mesh, these sums have 0.33 states per eV and atom at the Fermi level.", "The resistivity times λ is 15.0 × 10⁻¹⁶ Ω m² along b, 24.1 at 21° from [101] and 31.0 at 25° from [10−1], with a harmonic mean of 21.3."]}, "run_times": {"this_property": ["r²SCAN single point with band energies, 5 runs (12 atoms, 200 k-points): from 10 s (bands at 104 k-points) to 2.0 min (bands at 713 k-points) on 16 vCPUs (Intel Xeon), summing to 3.2 min.", "BoltzTraP2, band interpolation and Boltzmann transport, 3 runs (12 atoms, 5 bands): from 6 s (282 irreducible k-points) to 7 s (104 irreducible k-points) on 4 vCPUs (Intel Xeon), summing to 19 s.", "Together these used 52 vCPU-minutes."]}}